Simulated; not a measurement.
{"formula": "C12H12Na2O14Rb2", "space_group": "P-1", "property": "spin–orbit splittings at the band edges", "method": {"name": "r²SCAN with spin–orbit coupling", "program": "dft", "known_error": "In our tests on 11 semiconductors with no atom heavier than tellurium, r²SCAN's split-off energies were typically 5% under the measured ones (in Carrier and Wei, arXiv:cond-mat/0403409), while its gaps are usually too narrow, and its spin splittings have had only one test against measurement (Sakano et al., arXiv:1205.3005)."}, "notes": ["The bands, and so the gap, were made self-consistent with spin–orbit coupling, with no atom moved.", "The crystal has an inversion, which with time reversal keeps every level twofold, so no band's spins are split.", "Coordinates of k are in the reciprocal axes of the conventional cell.", "The remaining notes are on the crystal's structure and ground state.", "The gap in r²SCAN+rVV10 is typically 20 to 30% too narrow, by our tests."], "values": {"r²SCAN_gap_without_the_coupling_eV": 5.16, "r²SCAN_gap_with_the_coupling_eV": 5.16, "valence_top_at": "near k = (0.12, −0.38, 0.25)", "conduction_bottom_at": "zone-boundary point k = (0.5, 0.5, 0.5)", "valence_spin_splitting_meV": 0, "valence_spin_splitting_coefficient_α_eV_Å": 0, "conduction_spin_splitting_meV": 0, "conduction_spin_splitting_coefficient_α_eV_Å": 0}, "structure": {"cell": {"a": 5.831, "b": 8.362, "c": 10.181, "alpha": 71.95, "beta": 78.24, "gamma": 73.01}, "sites": [["Rb", "2i", 0.2075, 0.2128, 0.7092], ["Na", "2i", 0.2633, 0.8791, 0.5614], ["H", "1a", 0, 0, 0], ["H", "1h", 0.5, 0.5, 0.5], ["H", "2i", 0.0892, 0.604, 0.6677], ["H", "2i", 0.1992, 0.3823, 0.0041], ["H", "2i", 0.4148, 0.643, 0.8211], ["H", "2i", 0.4297, 0.204, 0.0723], ["H", "2i", 0.3734, 0.5481, 0.1003], ["C", "2i", 0.087, 0.1501, 0.1082], ["C", "2i", 0.2142, 0.3404, 0.2222], ["C", "2i", 0.2456, 0.1871, 0.354], ["C", "2i", 0.2417, 0.2725, 0.0954], ["C", "2i", 0.4056, 0.5251, 0.3087], ["C", "2i", 0.4068, 0.4434, 0.1952], ["O", "2i", -0.0195, 0.4526, 0.24], ["O", "2i", 0.0539, 0.8921, 0.7862], ["O", "2i", 0.079, 0.1931, 0.4548], ["O", "2i", 0.119, 0.0966, -0.0016], ["O", "2i", 0.3307, 0.6824, 0.2938], ["O", "2i", 0.4326, 0.0665, 0.3533], ["O", "2i", 0.496, 0.4176, 0.4209]], "relaxed_in": "r²SCAN+rVV10", "starting_structure": "a measured one from the Crystallography Open Database"}, "ground_state": {"method": "r²SCAN+rVV10", "program": "dft", "energy_above_hull_meV_per_atom": 122, "magnetic_order": "none"}, "notes_on_the_results": {"notes": ["Without the coupling, neither edge is a threefold level that lies clear of the other bands, so no split-off energy is given."]}, "run_times": {"this_property": ["r²SCAN single point, 2 runs (42 atoms): 6 s (24 k-points) and 17 s (96 k-points) on 16 vCPUs (AMD EPYC).", "r²SCAN single point with band energies, 3 runs (42 atoms, 24 k-points): from 10 s (bands at 15 k-points) to 22 s (bands at 82 k-points) on 16 vCPUs (AMD EPYC), summing to 51 s.", "r²SCAN+SOC single point with band energies (42 atoms, 24 k-points, with a search for the band edges over many further k-points): 32 s on 16 vCPUs (AMD EPYC).", "Together these used 28 vCPU-minutes."]}}